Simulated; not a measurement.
{"formula": "SrMgF4", "space_group": "Cmc2_1", "property": "point defect", "of": {"defect": "Sc on Mg's site"}, "method": {"name": "r²SCAN supercell at one k-point, searched from several starting structures in PBEsol, relaxed in VASP, given its energies by single points in our DFT code, corrected for its size, and set against HSE06's band edges", "program": "VASP 6.6.1 for the supercells' structures, with our DFT code for their energies, our DFT code for the band edges and the permittivity, our DFT code for the search for higher spins, and pydefect 0.10.1 for the correction", "known_error": "Twenty donors' levels were 0.15 eV from measured ones on average, but the seven deeper than 0.1 eV were 0.4 off and the worst 1.4; formation energies were 0.5 eV off for Schottky and Frenkel pairs, nearly all in halides, and a like calculation of neutral oxygen vacancies was 0.8 eV off. All those tests but the oxygen vacancies' had VASP's energies for the supercells, and not our DFT code's. For those energies the cells weren't relaxed again in our DFT code, which would usually change the energies only slightly. A capture's relaxation and emission peak are more sensitive to that."}, "notes": ["Charges from +2 to −3 were calculated, in a supercell of 72 atoms whose images lie 10.9 Å apart. There, at one mean-value k-point, away from Γ, VASP relaxed 22 defect structures with PBEsol, and then, with r²SCAN, the best at each charge that the defect held. A relaxation stops, often at its first step in the second functional, once it is predicted to gain under 4 meV more in the first or 8 meV in the second, and that gain is counted. One that runs out of steps may have up to 50 meV left. The size correction (after Kumagai and Oba) uses a static permittivity of 6.8 to 16.4 by axis.", "Where Sc has a partly filled d or f shell, its levels are less sure, since r²SCAN misplaces such a shell.", "The remaining notes are on the crystal's structure and ground state.", "The gap of a halide in r²SCAN is typically 25 to 35% too narrow, by our tests."], "caution": "Some of these results are doubtful; see the notes after them.", "structure": {"cell": {"a": 3.942, "b": 14.403, "c": 5.61}, "sites": [["Sr", "4a", 0, 0.1578, 0], ["Mg", "4a", 0, 0.4156, 0.0532], ["F", "4a", 0, 0.0844, 0.5743], ["F", "4a", 0, 0.2984, 0.2457], ["F", "4a", 0, 0.3384, 0.7684], ["F", "4a", 0, 0.4659, 0.3888]], "relaxed_in": "r²SCAN", "starting_structure": "a measured one from the Crystallography Open Database"}, "values": {"host_band_gap_eV": 9.12, "stable_charges": [1, 0, -1], "transition_levels": [{"charges": "+1/0", "above_valence_band_eV": 8.09, "below_conduction_band_eV": 1.03}, {"charges": "0/-1", "above_valence_band_eV": 8.69, "below_conduction_band_eV": 0.43}], "formation_energy_with_fermi_level_at_valence_band_top_eV": {"+1": -6.94, "0": 1.15, "-1": 9.84, "-2": 19.0, "-3": 28.57}, "formation_energy_with_fermi_level_in_mid_gap_eV": -2.38, "growth_for_these_energies": {"favours_the_defect": "most", "chemical_potentials_from_elements_at_0_K_eV": {"Sc": -0.07, "Mg": -0.02}, "in_equilibrium_with": ["the phases into which the crystal would decompose, in its place", "solid MgF₂ from the Materials Project", "solid SrF₂ from the Materials Project", "solid ScMg₃ from the Materials Project", "solid Sr₂ScF₇ from the Materials Project"]}, "unpaired_electrons": {"+1": 0, "0": 1, "-1": 0}, "capture_of_a_carrier": {"charge_before": 0, "captures": "hole", "zero_phonon_line_eV": 8.09, "relaxation_energy_eV": 2.08, "mean_phonon_energy_meV": 42, "huang_rhys_factor": null, "classical_barrier_to_nonradiative_capture_eV": null, "emission_peak_if_radiative_eV": 6.01, "emission_width_at_300_K_eV": 0.85}}, "ground_state": {"method": "r²SCAN", "program": "our DFT code", "energy_above_hull_meV_per_atom": 18, "magnetic_order": "none"}, "notes_on_the_results": {"notes": ["Aligned by the mean electrostatic potential, HSE06's valence-band top lies 1.08 eV below r²SCAN's, and its conduction-band bottom 0.30 eV above r²SCAN's, whose gap is 7.75 eV with the supercell's settings. Unless it is said below, a deep level stays put while those edges move, so its depth changes by that edge's shift.", "The formation energies and levels are from single points in our DFT code with r²SCAN, at the same k-point, on the structures that VASP relaxed: the perfect cell's and the defect's at charges of +1, 0, −1, −2 and −3. The elements' energies are our DFT code's too, as the chemical potentials are. The structures, the spins, the orbitals that decide which states count and the relaxation that follows a capture are VASP's. So are r²SCAN's own gap and band edges above, and the energy by which the perfect crystal traps a carrier, which therefore compares only roughly with the energies here.", "At a charge of +1, it has 6 F at 1.98 to 2.08 Å, where Mg had 6 F at 1.94 to 2.02 Å. At a charge of 0, with one unpaired electron and 85% of the atoms' spin on one Sc, it has 6 F at 2.05 to 2.19 Å, where Mg had 6 F at 1.94 to 2.02 Å, and one F atom has moved 0.8 Å off its site. At a charge of −1, it has 6 F at 2.05 to 2.27 Å, where Mg had 6 F at 1.94 to 2.02 Å, and lies 0.3 Å off the site, and one F atom has moved 2.0 Å off its site.", "These energies put the crystal 18 meV per atom above its competing phases of other formulas, which is within the functional's error, so it is taken as level with them, which narrows the chemical potentials' range or fixes them.", "Where a closed shell's last filled and first empty orbitals lay close in energy and were at least partly localised, our DFT code relaxed it in r²SCAN both without spin and as a triplet. For the charge of −3, where they lay 0.96 eV apart, the triplet was then relaxed in VASP too, and there it lies 0.22 eV lower than the closed shell, and so takes its place. No state with opposed spins and no net moment was sought.", "At a charge of 0 the defect can capture a hole from the valence-band top, which frees 8.09 eV. The atoms then move, by 7.1 amu^½ Å in mass-weighted distance, and give 2.08 eV to phonons, so the emission peaks at 6.01 eV. Of that relaxation, 0.73 eV is the correction for the cell's size, mostly for the ions' polarisation beyond it. The motion and its forces are only those within the cell. By the forces that set off that motion, the phonons' mean energy is 42 meV. That makes the band 0.69 eV wide at half its height in the cold, and 0.85 eV at 300 K. The classical barrier to capture and the Huang–Rhys factor are too sensitive to the small forces that were left on the initial structure to be given. Any error in HSE06's gap passes into these energies. Stiff modes rule the phonons' mean energy, so a Huang–Rhys factor made from it would be a lower bound. The hole is taken from its band's edge, though by this method it first traps itself in this crystal, by 2.20 eV, which would lower the zero-phonon line by as much. In our tests in GaN, this method's emission peaks were 0.15 to 0.9 eV too low.", "F₂ is taken as no richer than at 1000 K and 1 bar, and all else is at 0 K. With the Fermi level less than 6.94 eV above the valence-band top its energy is below zero, so it would form until it had pushed the Fermi level back.", "Only the nearest neighbours are listed, so longer bonds may be left out. HSE06 often makes so wide a gap too narrow, by a few tenths of an eV or, in the widest, by over 2 eV, so levels may lie further from one edge or both than is given, and one just inside the true gap may be missed. The edges' error also passes into the formation energies of charged states, and of those with a shallow or localised carrier.", "Another form of this crystal is 2 meV per atom lower, so this one may be unstable to a distortion that this supercell can't hold."]}, "run_times": {"this_property": ["Our DFT code, r²SCAN single point, 7 runs: from 10 s (12 atoms, 60 k-points) to 59 s (72 atoms, 1 k-point, spin-polarised, charged cell) on 4 vCPUs, summing to 3.7 min.", "Our DFT code, HSE06 single point with band energies (12 atoms, 36 k-points, bands at 3 k-points): 34 s on 16 vCPUs (AMD EPYC).", "Our DFT code, r²SCAN single point with band energies (12 atoms, 144 k-points, bands at 4 k-points): 12 s on 4 vCPUs (AMD EPYC).", "Our DFT code, r²SCAN DFPT Γ-point phonons, permittivity and Born charges with their ground state (12 atoms, 60 k-points, further k-points of its own for the field's response): 22 s on 16 vCPUs (AMD EPYC).", "pydefect, finite-size charge corrections, 27 runs: 2 to 3 s each on 4 vCPUs, summing to 59 s.", "Our DFT code, r²SCAN relaxation of a supercell's atoms, to compare its spins, 2 runs (72 atoms, 1 k-point): 59 s (3 steps) and 10 min (spin-polarised, 16 steps) on 4 vCPUs (Intel Xeon).", "Its runs, timed or not, include those on the perfect crystal, and any on an element, but not those behind its hull of competing phases."]}}